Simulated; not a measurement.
{"formula": "RbUOsO6", "space_group": "Imma", "property": "electric field gradients and quadrupole couplings", "method": {"name": "r²SCAN", "program": "dft", "known_error": "These runs use the DFT code's usual PAW data, as the ground state did."}, "notes": ["The gradients are for atoms at rest. Vzz is the tensor's principal value of largest size. A coupling is the size of eQVzz/h, for the isotope's tabulated quadrupole moment Q (Stone, IAEA, INDC(NDS)-0833, 2021). A site's number counts its element's sites in the structure's order.", "Spin–orbit coupling is left out, which can move the gradients at and beside U and Os. In our tests it moved some heavy elements' by next to nothing, and Bi's in Bi₂Se₃ by over half.", "We haven't compared a gradient at Os with measurement, so the known error doesn't cover it.", "The gradients are those of the magnetic state, whose order, uneven filling of the orbitals or slight distortion can give a site a gradient or an asymmetry that the structure's symmetry forbids. Where it makes a site's atoms differ, the largest is given. An NQR line leaves out the hyperfine field of that order, which would split it.", "The gradient at Os depends on how its open d shell is filled, which spin–orbit coupling, left out here, can change. In our tests on four salts of Fe with nearly degenerate d orbitals, the splittings were mostly 1.6 to 3 times too large.", "The remaining notes are on the crystal's structure and ground state.", "The ground state's two gaps alone don't show whether spin–orbit coupling has inverted the bands.", "With spin–orbit coupling a gap in r²SCAN is usually too narrow, unless the bands are inverted, so it needn't be nearer the real one than the gap without.", "The magnetic orders were compared without spin–orbit coupling, which is strong on Os, and can change which is lowest.", "r²SCAN can choose the wrong magnetic order, or give one to a crystal that really has none."], "caution": "The crystal's structure or ground state is in some doubt; see the notes after the results.", "values": {"sites": {"Rb": {"Vzz_1e21_V_per_m2": 0.35, "asymmetry": 0.24, "isotope": "87Rb", "quadrupole_coupling_size_MHz": 1.13, "highest_NQR_line_MHz": 0.572}, "U": {"Vzz_1e21_V_per_m2": null}, "Os": {"Vzz_1e21_V_per_m2": -18.9, "asymmetry": 0.12, "Vzz_axis": "towards a neighbouring O", "isotope": "189Os", "quadrupole_coupling_size_MHz": 394, "highest_NQR_line_MHz": 197}, "O1": {"Vzz_1e21_V_per_m2": 6.52, "asymmetry": 0.09, "isotope": "17O", "quadrupole_coupling_size_MHz": 4.04, "highest_NQR_line_MHz": 1.21}, "O2": {"Vzz_1e21_V_per_m2": 1.6, "asymmetry": 0.36, "isotope": "17O", "quadrupole_coupling_size_MHz": 0.989, "highest_NQR_line_MHz": 0.29}, "O3": {"Vzz_1e21_V_per_m2": 5.84, "asymmetry": 0.24, "isotope": "17O", "quadrupole_coupling_size_MHz": 3.61, "highest_NQR_line_MHz": 1.07}}}, "structure": {"cell": {"a": 7.28, "b": 7.826, "c": 10.552}, "sites": [["Rb", "4e", 0, 0.25, 0.595], ["U", "4a", 0, 0, 0], ["Os", "4c", 0.25, 0.25, 0.25], ["O", "4e", 0, 0.25, 0.2934], ["O", "4e", 0, 0.25, 0.9225], ["O", "16j", 0.2063, 0.0736, 0.1229]], "relaxed_in": "r²SCAN", "starting_structure": "a calculated one from the Alexandria database"}, "ground_state": {"method": "r²SCAN", "program": "dft", "energy_above_hull_meV_per_atom": 8, "magnetic_order": "antiferromagnetic"}, "notes_on_the_results": {"notes": ["In 10²¹ V/m², Vzz comes out as +11.0 (asymmetry 0.68) at U. That isn't given as a value, since the f shell may be partly filled, and this calculation can't be relied on for which of its orbitals are filled.", "Among the atoms of Os, Vzz lies along 2 different directions.", "By Löwdin's projections in the DFT code, Os's d orbitals hold 5.69 electrons, and dxy + dx²−y² − (dxz + dyz)/2 − dz² is −0.05, with z along the axis of Vzz. These counts move charge from anions to cations, so they compare only between sites with like neighbours, and to about 0.03 electron. A positive imbalance makes Vzz more positive, but uneven p orbitals, which aren't counted, often outweigh it.", "The remaining notes are on the crystal's structure and ground state.", "Without a U, the gap in r²SCAN of a compound with moments on an open d shell can be several times too narrow."]}, "run_times": {"this_property": ["r²SCAN single point with electric field gradients (18 atoms, 5×5×5 k-mesh, spin-polarised): 2.9 min on 4 vCPUs (Intel Xeon).", "r²SCAN single point (18 atoms, 5×5×5 k-mesh, spin-polarised): 48 s on 16 vCPUs (Intel Xeon).", "Together these used 24 vCPU-minutes."]}}